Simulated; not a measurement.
{"formula": "SrMg3Ag", "space_group": "P2_1/m", "property": "Bader charges", "method": {"name": "r²SCAN, with Bader's analysis of the density", "program": "our DFT code", "known_error": "In our tests on over 100 crystals, our DFT code's and VASP's mean charges of an element differed by 0.01 e in the median, and by about 0.3 e at most, in perchlorates, where our DFT code's match a calculation with all the electrons."}, "notes": ["Sites are numbered by element in the order of the structure's list, and are given only where an element's atoms differ by 0.05 e or more.", "A Bader charge is not an oxidation state: in a salt it's usually smaller, and in an alloy it also counts how the atoms share the space.", "Our own script averages the atoms' charges, and gives any maximum of the density on a bond between two like atoms of a non-metal or metalloid to those atoms.", "Electrons between the atoms, as in an electride, count as an atom's unless the density has a maximum there."], "values": {"mean_charges_e": {"Sr": 1.26, "Mg": 0.44, "Ag": -2.58}, "charges_of_unlike_sites_e": {"Mg1": 0.12, "Mg2": 0.6}, "mean_basin_volumes_Å3": {"Sr": 21.9, "Mg": 21.0, "Ag": 45.7}}, "structure": {"cell": {"a": 5.944, "b": 6.168, "c": 7.717, "beta": 112.57}, "sites": [["Sr", "2e", 0.2031, 0.25, 0.136], ["Mg", "2e", 0.6621, 0.25, 0.6141], ["Mg", "4f", 0.2195, 0.0058, 0.6922], ["Ag", "2e", 0.612, 0.25, 0.9648]], "relaxed_in": "r²SCAN", "starting_structure": "a calculated one from the Alexandria database"}, "ground_state": {"method": "r²SCAN", "program": "our DFT code", "energy_above_hull_meV_per_atom": 50, "magnetic_order": "none"}, "run_times": {"this_property": ["Our DFT code, r²SCAN single point with Bader charges (10 atoms, 336 k-points): 15 s on 16 vCPUs (AMD EPYC)."]}}